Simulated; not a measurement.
{"formula": "TaRhTe4", "space_group": "Pmn2_1", "property": "orbital make-up of the electronic states", "method": {"name": "r²SCAN+rVV10, with Löwdin's projections of the states", "program": "our DFT code", "known_error": "In our tests on 61 crystals, our DFT code and VASP agreed within 0.05 eV on a centre and 1 point on a share nine times in ten, but another choice of orbitals often changes a share by 10 to 60% of itself, and typically moves a centre by 0.1 eV, or by 0.3 for an early metal's d and 0.7 for a metal's p."}, "notes": ["Our DFT code projects the states on free atoms' orbitals, made orthogonal by Löwdin's method, and our own script averages over energy, so counts and shares are approximate.", "A shell's centre is the mean energy of the middle 80% of its filled states, over all its element's atoms, and its marks are the means around their 10% and 90% points. Its count includes its share of the bonds, so a formally empty shell has one too.", "Energies are from the Fermi level, and states are counted down to −12 eV, or −17 for Ta 5d, Te 5s and Te 5p. A shell may have gaps between its marks, so its centre is a mean and needn't be a level. Weight in a distant band can pull a mark far out, and the centre too.", "Densities of states are of both spins, and are converged to about 5%, except beside narrow peaks and in dips. Those at the Fermi level are averaged over about 0.1 eV, so beside a steep edge they take in its tail.", "The rest of the states lies in shells that aren't named, such as most elements' outer s, or in no orbital, as between the atoms. Most metals' empty p shells aren't projected on, so their neighbours' counts and shares take in part of that weight.", "These states are calculated without spin–orbit coupling, which would split Ta 5d and Te 5p."], "structure": {"cell": {"a": 3.778, "b": 12.67, "c": 13.324}, "sites": [["Rh", "2a", 0, 0.0343, 0], ["Rh", "2a", 0, 0.2516, 0.4927], ["Ta", "2a", 0, 0.5534, 0.0035], ["Ta", "2a", 0, 0.7679, 0.4921], ["Te", "2a", 0, 0.0652, 0.3987], ["Te", "2a", 0, 0.1762, 0.8505], ["Te", "2a", 0, 0.3507, 0.1064], ["Te", "2a", 0, 0.3916, 0.645], ["Te", "2a", 0, 0.5655, 0.3915], ["Te", "2a", 0, 0.693, 0.856], ["Te", "2a", 0, 0.848, 0.0935], ["Te", "2a", 0, 0.9108, 0.6369]], "relaxed_in": "r²SCAN+rVV10", "starting_structure": "a calculated one from the Materials Project"}, "values": {"filled_shells": {"Rh 4d": {"electrons_per_atom": 8.3, "centre_eV": -3.4, "lower_mark_eV": -5.4, "upper_mark_eV": -1.7}, "Ta 5d": {"electrons_per_atom": 4.0, "centre_eV": -3.02, "lower_mark_eV": null, "upper_mark_eV": -0.9}, "Te 5s": {"electrons_per_atom": 1.8, "centre_eV": -11.76, "lower_mark_eV": -12.9, "upper_mark_eV": -7.5}, "Te 5p": {"electrons_per_atom": 4.1, "centre_eV": -3.46, "lower_mark_eV": -5.7, "upper_mark_eV": -1.2}}, "states_at_the_fermi_level_per_eV_per_atom": 0.13, "mean_states_per_eV_per_atom_in_ranges_from_the_fermi_level": {"−1.5 to 0 eV": 0.4, "−0.3 to 0 eV": 0.17, "0 to 0.3 eV": 0.19, "0 to 1.5 eV": 0.61}, "shares_at_the_fermi_level_percent": {"Te 5p": 46, "Ta 5d": 44, "Rh 4d": 4, "Te 5s": 2, "the rest": 4}, "states_at_the_fermi_level_per_eV_per_atom_of_its_element": {"Rh 4d": 0.031, "Ta 5d": 0.35, "Te 5s": 0.003, "Te 5p": 0.091}}, "ground_state": {"method": "r²SCAN+rVV10", "program": "our DFT code", "energy_above_hull_meV_per_atom": 0, "magnetic_order": "none"}, "notes_on_the_results": {"notes": ["Part of Ta 5d lies far down, among the s bands, which pull its lower mark down to −7.7 eV, so that isn't given as a value.", "Within 1.5 eV of the Fermi level the density of states, per eV and atom and averaged over about 0.1 eV, is highest (1.16) at the upper end of that range. Within 1.5 eV of the Fermi level it is lowest (0.12) at −0.05 eV."]}, "run_times": {"this_property": ["Our DFT code, r²SCAN+rVV10 single point with density of states (24 atoms, 81 k-points, 510-point k-mesh for the density of states): 6.2 min on 16 vCPUs (AMD EPYC)."]}}